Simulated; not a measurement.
{"formula": "Ge(SO3)2", "space_group": "P2_1/c", "property": "point defect", "of": {"defect": "N on O's site", "site": ["O", "4e", 0.2771, 0.1717, 0.9733]}, "method": {"name": "HSE06 supercell at one k-point, with the atoms held where r²SCAN left them after a search in PBEsol, and corrected for its size", "program": "VASP 6.6.1, with our DFT code for the band gap and the permittivities, and pydefect 0.10.1 for the correction", "known_error": "Only two deep acceptors' levels were checked, which were 0.06 and 0.13 eV deeper than measured; it binds localised holes less deeply than our study in r²SCAN, by up to 2 eV in the widest gaps."}, "notes": ["Only the nearest neighbours are listed, so longer bonds may be left out.", "The remaining notes are on the crystal's structure and ground state.", "The gap in r²SCAN is typically 20 to 30% too narrow, by our tests."], "caution": "Some of these results are doubtful; see the notes after them.", "values": {"host_band_gap_eV": 5.07, "stable_charges": [1, 0, -1], "transition_levels": [{"charges": "+1/0", "above_valence_band_eV": 1.6, "below_conduction_band_eV": 3.47}, {"charges": "0/-1", "above_valence_band_eV": 2.5, "below_conduction_band_eV": 2.56}]}, "structure": {"cell": {"a": 4.907, "b": 6.643, "c": 8.67, "beta": 123.88}, "sites": [["Ge", "2a", 0, 0, 0], ["S", "4e", 0.32, 0.1866, 0.8086], ["O", "4e", 0.206, 0.0934, 0.2457], ["O", "4e", 0.2771, 0.1717, 0.9733], ["O", "4e", 0.3035, 0.7152, 0.5857]], "relaxed_in": "r²SCAN", "starting_structure": "a guess, made by putting other elements into another crystal's structure, and relaxing or resizing it with learned potentials"}, "ground_state": {"method": "r²SCAN", "program": "our DFT code", "energy_above_hull_meV_per_atom": 32, "magnetic_order": "none"}, "notes_on_the_results": {"notes": ["Charges from +1 to −1 were calculated, in a supercell of 72 atoms whose images lie 9.8 Å apart. There, at one mean-value k-point, away from Γ, VASP relaxed eleven defect structures with PBEsol, and then, with r²SCAN, the best at each charge that the defect held. A relaxation stops, often at its first step in the second functional, once it is predicted to gain under 4 meV more in the first or 8 meV in the second, and that gain is counted. One that runs out of steps may have up to 50 meV left. The size correction (after Kumagai and Oba) uses a static permittivity of 6.0 to 8.7 by axis. Of three sites it is on the one that is lowest at a charge of −1, by 0.01 and 0.14 eV in PBEsol. Its other charges were started only there, and on another site its levels may differ.", "VASP then ran HSE06 on four of the defect's structures and on the perfect cell, with the atoms held. Those are the states that were stable in r²SCAN or might become so, and the hybrid hasn't tested any other charge. The valence-band top is the perfect cell's highest level, moved by r²SCAN's step from its k-point to the true top, and the gap of 5.1 eV is HSE06's by our DFT code.", "As the Fermi level rises through the gap, the defect's charge goes from +1 to 0, then −1. (+1/0) lies 1.60 eV above the valence-band top and 3.47 eV below the conduction-band bottom. (0/−1) lies 2.50 eV above the valence-band top and 2.56 eV below the conduction-band bottom.", "Counting from the valence-band top, the study from r²SCAN's energies, in the same gap, has (+1/0) unsettled at 1.07 eV; (0/−1) at 3.01 eV. That study's energy at a charge of 0 isn't plain r²SCAN's, whose self-interaction tends to spread a carrier. The trapped hole's energy is taken from its orbital, as calculated in the same structure without that carrier.", "At a charge of −1, it has 1 S at 1.53 Å and 1 Ge at 1.84 Å, where O had 1 S at 1.56 Å and 1 Ge at 1.89 Å. At a charge of 0, with one unpaired electron and 67% of the atoms' spin on one N and one S, it has 1 S at 1.48 Å and 1 Ge at 1.87 Å, where O had 1 S at 1.56 Å and 1 Ge at 1.89 Å. At a charge of +1, it has 1 S at 1.42 Å and 1 Ge at 1.95 Å, where O had 1 S at 1.56 Å and 1 Ge at 1.89 Å, and one S atom has moved 0.7 Å off its site.", "At a charge of +1, HSE06 leaves a force of 0.8 eV/Å, net of any in the perfect cell, on an atom, so that state might gain up to some tenths of an eV by relaxing. With self-interaction taken out, the study in r²SCAN traps a hole 3.01 eV from the valence-band top, at a charge of 0. Methods can differ by half an eV or more on such a carrier, even on one structure.", "In the study in r²SCAN, the last hole at a charge of +1 is bound hardly more deeply, if at all, than one that traps itself in the perfect crystal, which gains 1.32 eV with its self-interaction avoided. So it may belong or pass to the host, and that charge may not be stable. HSE06 often makes so wide a gap too narrow, by a few tenths of an eV or, in the widest, by over 2 eV, so levels may lie further from one edge or both than is given, and one just inside the true gap may be missed."]}, "run_times": {"this_property": ["Our DFT code, r²SCAN single point (18 atoms, 48 k-points): 13 s on 4 vCPUs (Intel Xeon).", "Our DFT code, HSE06 single point with band energies (18 atoms, 24 k-points, bands at 1 k-point): 39 s on 16 vCPUs (AMD EPYC).", "Our DFT code, r²SCAN single point with band energies (18 atoms, 72 k-points, bands at 4 k-points): 13 s on 4 vCPUs (AMD EPYC).", "Our DFT code, r²SCAN DFPT Γ-point phonons, permittivity and Born charges with their ground state (18 atoms, 48 k-points, further k-points of its own for the field's response): 35 s on 16 vCPUs (AMD EPYC).", "pydefect, finite-size charge corrections, 17 runs: 2 to 4 s each on 4 vCPUs, summing to 50 s.", "Its runs, timed or not, include those on the perfect crystal, and the semilocal search for the defect's structures."]}}